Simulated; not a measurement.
{"title": "A matched pair for the selective deposition of Ru: Ru(EtCp)₂, with hexyne as the inhibitor, on Ru(0001) and on Ta₂O₅", "precursor": "Ru(EtCp)₂ [bis(ethylcyclopentadienyl)ruthenium]", "inhibitor": "hexyne [3-hexyne]", "co-reactant": "H₂ [hydrogen]", "series": ["Selective deposition: Ru(EtCp)₂ [bis(ethylcyclopentadienyl)ruthenium], after each inhibitor, on two surfaces. The first is bare Ru(0001), and the second is amorphous Ta₂O₅ with 4.7 OH per nm²", "Selective deposition: Ru(EtCp)₂ [bis(ethylcyclopentadienyl)ruthenium], after hexyne [3-hexyne], on two surfaces. The first is bare Ru(0001), and the second is each member in turn"], "method": "Plane-wave PAW DFT, on periodic slabs. Learned potentials quenched any glass and proposed the poses and paths, and r²SCAN+rVV10 refined the lowest, so it gives the structures, bond lengths and charges. The other functionals' energies are single points on those structures, with hybrids only where the slab has a gap. A lower pose or path may exist, and only a few sorts of first reaction were searched. On a layer those were up to three sorts at what is left of the surface, and one attack on the inhibitor.", "known_errors": "Such calculations failed our test of whether they predict a measured selectivity. A kinetic rule, which we fixed beforehand, turned their energies into a call of growth on one surface, on the other, or with no selectivity. It was right for 22 of 50 published cases (44%), where always saying “no selectivity” is right for 25. Of the 25 selective cases it got 6 and had 3 backwards, and it called 9 of the other 25 selective. Where all the functionals agreed it was right for 19 of 38. On 24 further cases it got 11, as does that same guess. This tests the slabs, the energies and that rule together, and says nothing of any one energy's accuracy. The simpler comparisons of rates that are given here weren't tested themselves, and neither they nor the methods' agreement should be read as a forecast of whether or where a film grows. Each surface is one small, ideal patch, which is taken to stay as it is. A rate is that of the most reactive site that was found, however scarce, so a face with few such sites can seem as reactive as one with many. Steps, grain boundaries, dirt, later reactions, the precursor's decomposition in the gas and the growth of nuclei are left out, so a ratio of first steps' rates isn't a film's selectivity. This method's transition states missed our check against measurements: r²SCAN+rVV10 put 18 of 19, mostly of small molecules on silicon and metals, lower against the gas than experiments do, and was off by 0.38 eV on average (76% of their mean size, or 3.7 decades in a rate at 250 °C), and rev-vdW-DF2 by 0.30 eV (59%). A second check judged r²SCAN+rVV10's mean errors by pass marks that we fixed beforehand. Its measurements are mostly of small molecules, and its desorptions mostly of weakly bound ones, near 200 K. The 55 free-energy barriers to desorption from metals were 22% off, mostly too high, which passes, but is no better than guessing one value for all (rev-vdW-DF2 was 30% off, mostly too low, and misses). Without Au and Ag r²SCAN+rVV10's error is 32%, which would miss. The 31 on bare oxides and graphite were 18% off, which passes (rev-vdW-DF2 was 29% off, and misses). The 20 prefactors of desorption were 1.5 decades off, mostly too high, which only just passes, but is no better than guessing one value for all. The 16 free-energy barriers to a first reaction on metals were 26% off, mostly too low, which misses (rev-vdW-DF2 was 26% off, mostly too low, and misses). The 14 free-energy barriers to a layer's decomposition on metals were 51% off, mostly too high, which misses, and is no better than guessing one value for all (rev-vdW-DF2 was 50% off, and misses). The worst was four times too high, in a perfect layer that left its fragments no free site, and 3 more layers gave no value. The 10 chances that a precursor reacts at a collision were 4.2 decades off, too high in 8, which misses, and is no better than guessing one value for all (rev-vdW-DF2 was 4.0 decades off, too high in 8, and misses). About half of those references are our estimates from the dose that saturates a face, whereas the calculation is for its best site. The 12 chances that H₂ or CH₄ reacts at a collision with a metal were 1.6 decades off, too high in 12, which passes (rev-vdW-DF2 was 1.0 decades off, too high in 10, and passes). The 43 full layers' densities were 27% off, which misses. On metals the outcome was right for 42 of 43 molecules that react on heating, and 18 of 27 that leave whole, which misses. Another 5 of its slowest cases hadn't ended. No rate was checked for a precursor of Mo, Ru or Hf, on a native oxide, or for any precursor on a layer. The Ta₂O₅ slab isn't in its lowest form. The values here count from the slab as it was prepared, unless they say otherwise.", "definitions": "Energies are electronic ones, in eV, with no zero-point term. A binding energy, a top and a reaction energy count from the surface and the molecule apart, and are negative where they lie lower. A reaction's top is its highest saddle, or what stands in for one, and its products may lie higher still. Its barrier is that top above the whole molecule's bound state, as it's given. No barrier was searched between that state and the gas or a path's start, so the desorption barrier is taken as the binding's size. A reaction's values are those of the site where its path was followed, and its product may lie lower at another. A table of the fastest reaction's rates takes each method's own fastest at each temperature. But on a layer each reaction's way in from the gas was followed too, and gives the top where it's the harder step. A layer's loss counts from the intact layer, with any co-reactant apart. It's that of one of the better-held molecules, so a weaker one may go sooner, and the last ones later. A method that has no value for it is given r²SCAN+rVV10's in the fates. Those and the uptakes are a freshly dosed layer's, before any co-reactant. A star marks what is bound to the surface, and ·H a molecule or ligand that has taken up a hydrogen.", "rates": {"about": "Rates are by transition-state theory, from each named method's energies on r²SCAN+rVV10's structures, with a value for each temperature. The spread is the range of the methods' logarithms. rev-vdW-DF2 and optB88-vdW are close kin, so their agreement shows little. Gases are ideal, with their translation, rigid rotation, symmetry number and spin. Calculated vibrations are r²SCAN+rVV10's harmonic ones, of the whole molecule and of the surface's light atoms that it engages. A small imaginary one counts as real, and any under 50 cm⁻¹ is raised to that. Estimated vibrations come from a rule of ours, which turns a gas's rigid motions into soft vibrations and is fitted to calculated ones, so their prefactors are only typical ones. On 919 calculated states, most of them outside that fit, it misses the free energy's thermal part by 12% on average (about 13-fold in a rate at 280 °C), and by far more with bulky ligands, so it's shifted to match a like calculated state where there is one. For a bulky precursor that is bonded or reacting on an insulator's layer, that shift instead comes from fits of ours to how tightly its structure is held, made on about 4,000 calculated states. With each face left out in turn, they miss those states' thermal part by 5% on average (about threefold in a rate at 250 °C). They're less sure in the most crowded states, and at a top that is no saddle. On a conductor's layer the same fits are used, and are less sure, since they were made on insulators. They're corrected there by half of their mean miss on the clean face, for that precursor or else for others. Every site is taken to cover 0.2 nm², to match the calculated one, to ignore its neighbours and to trap each molecule that strikes it while it's empty. Desorption follows from that by detailed balance. “At once” marks a constant over kT/h, about 10¹³ s⁻¹, where this theory fails and no spread is given. A reaction's rate is how fast an unreacted site is converted for good, if that were its only reaction. A product can fall back until its by-product leaves, or until a further step uses it up, which is assumed to take a second. Only the time that a site spends unreacted is counted, so a rate can exceed that step's. A layer's group that leaves as a molecule counts as lost only once it's in the gas. An H atom that splits off an arriving molecule on a metal is assumed not to return. The rate includes the wait for a molecule, so it can't exceed the collisions, and methods that all reach that limit may still differ on the barrier. Tunnelling, other conformers and a weakly bound molecule's free gliding are left out, so the spread isn't the whole error. These are single steps on an ideal face, and not rates of growth.", "celsius": [150, 250, 350], "pressures_Pa": {"precursor": 10, "inhibitor": 100, "co-reactant": 100}}, "surfaces": {"Ru(0001)": {"is": "bare Ru(0001)", "work_function_eV": {"r²SCAN+rVV10": 5.15}}, "Ta₂O₅": {"is": "amorphous Ta₂O₅ with 4.7 OH per nm²", "note": "This is one patch of 1.3 nm² of one glass, whose sites differ from each other and from other patches'.", "slab's_band_edges_from_the_vacuum_eV": {"r²SCAN+rVV10": {"highest_filled": -6.63, "lowest_empty": -2.87}, "HSE06-D3(BJ)": {"highest_filled": -7.41, "lowest_empty": -2.54}}}}, "precursor_on_the_clean_surfaces": {"Ru(0001)": {"doubts": ["Some of these results are doubtful; see the notes after them."], "whole_molecule": {"shortest_distances_Å": {"its Ru to the face's Ru": 2.56, "its C to the face's Ru": 2.14}, "its_most_stretched_bond": "Ru–C, by 114%", "bader_charge_of_the_bound_molecule_e": -0.38, "binding_energy_eV": {"r²SCAN+rVV10": -3.15, "rev-vdW-DF2": -2.7, "optB88-vdW": -2.62, "spread": "0.53 eV (17%)"}, "vibrations": "calculated", "desorption": {"log10_prefactor_per_second_at_250_C": 18.1, "log10_rate_constant_per_second": {"r²SCAN+rVV10": [-20.3, -13.0, -8.0], "rev-vdW-DF2": [-15.0, -8.6, -4.3], "optB88-vdW": [-14.0, -7.9, -3.7], "spread": [6.3, 5.1, 4.3]}}}, "fastest_reaction_by_r²SCAN+rVV10_at_250_C": {"equation": "Ru(EtCp)₂ → C₁₄H₁₇Ru* + H*, by C–H scission", "doubts": ["Its top is the highest structure on the lowest way through all that DFT's search calculated, and may be no true saddle.", "Some of these results are doubtful; see the notes after them."], "sort": "scission of one of its C–H bonds", "lengths_at_its_top_Å": {"C–H, parting": 1.44}, "bader_charge_of_the_gas's_atoms_at_its_end_e": -0.59, "reaction_energy_eV": {"r²SCAN+rVV10": -3.94, "rev-vdW-DF2": -3.44, "optB88-vdW": -3.31, "spread": "0.63 eV (16%)"}, "vibrations": "calculated", "log10_prefactor_per_second_at_250_C": 13.0, "notes_on_the_results": {"doubts": ["An approximate top stands in for its transition state, so its rate is rough.", "On its path the molecule comes near its periodic image, so the values include that contact."]}}, "other_reactions": [{"equation": "Ru(EtCp)₂ → Ru(EtCp)* + EtCp*", "no_result": "DFT followed it, but its top, its product or its rate was unsound, so its values are left out. As calculated it wasn't clearly faster than those that are given, though it might be."}], "notes_on_the_results": {"doubts": ["The bound molecule comes within 2.3 Å of its periodic image, so its energy includes that contact.", "The bound molecule has a bond far longer than in the gas (Ru–C, by 114%), so it's only loosely called whole. Its binding, and the barriers that count from it, are those of a molecule that has already opened or partly come apart."]}}}, "inhibitor_on_the_clean_surfaces": {"Ru(0001)": {"whole_molecule": {"shortest_distances_Å": {"its C to the face's Ru": 2.1}, "its_most_stretched_bond": "C–C, by 18%", "bader_charge_of_the_bound_molecule_e": -0.62, "binding_energy_eV": {"r²SCAN+rVV10": -3.57, "rev-vdW-DF2": -3.21, "optB88-vdW": -3.04, "spread": "0.53 eV (15%)"}, "vibrations": "calculated", "desorption": {"log10_prefactor_per_second_at_250_C": 18.8, "log10_rate_constant_per_second": {"r²SCAN+rVV10": [-23.7, -15.5, -10.0], "rev-vdW-DF2": [-19.3, -12.0, -7.1], "optB88-vdW": [-17.3, -10.4, -5.7], "spread": [6.4, 5.1, 4.3]}}}, "fastest_reaction_by_r²SCAN+rVV10_at_250_C": {"equation": "hexyne → C₆H₉* + H*, by C–H scission", "doubts": ["Some of these results are doubtful; see the notes after them."], "sort": "scission of one of its C–H bonds", "lengths_at_its_top_Å": {"C–H, parting": 1.59}, "bader_charge_of_the_gas's_atoms_at_its_end_e": -0.98, "vibrations": "calculated", "log10_prefactor_per_second_at_250_C": 13.2, "notes_on_the_results": {"doubts": ["By r²SCAN+rVV10 at 250 °C its H could return within a second, so its rate holds only if that H is carried off.", "Its reaction energy is that of a lower form of the product, to which no way was calculated."]}}}}, "inhibitor_layers": {"Ru(0001)": {"form": "a layer of C₆H₉ from hexyne, held by C–Ru bonds (hexyne → C₆H₉* + ½ H₂)", "molecules_in_the_cell": 5, "molecules_per_nm2": 3.2, "height_Å": 4.8, "bonds_to_the_face": {"C–Ru": {"for_each_molecule": 6.4, "mean_Å": 2.18}}, "share_of_the_face_hidden_from_above": 0.94, "widest_opening_from_above_Å": 0.9, "widest_opening_with_one_missing_Å": 1.8, "energy_of_adding_the_first_eV": {"r²SCAN+rVV10": -3.16, "rev-vdW-DF2": -2.88, "optB88-vdW": -2.71, "spread": "0.45 eV (14%)"}, "loss_by_H₂": {"equation": "C₆H₉* + H₂ → hexyne + H*", "doubts": ["Some of these results are doubtful; see the notes after them."], "note": "Its top isn't given, as no sound one was located.", "reaction_energy_with_the_by_product_in_the_gas_eV": {"r²SCAN+rVV10": 1.73, "rev-vdW-DF2": 1.53, "optB88-vdW": 1.47, "spread": "0.26 eV (15%)"}, "vibrations": "calculated", "log10_rate_per_molecule_per_second": {"r²SCAN+rVV10": [-13.5, -7.6, -4.6], "rev-vdW-DF2": [-9.5, -5.5, -3.0], "optB88-vdW": [-8.5, -4.9, -2.5], "spread": [5.0, 2.7, 2.1]}, "notes_on_the_results": {"doubts": ["One of its bonds parts where no saddle was located, so its saddle is that of another stage.", "The layer is crowded, in that its weakest molecule gains 1.7 eV less than a lone one in r²SCAN+rVV10. Any one molecule's loss can relieve that, so a fast loss may only thin the layer."]}}}, "Ta₂O₅": {"form": "a layer of C₆H₁₁ from hexyne, held by C–O bonds, in place of some of the face's H (hexyne + H* → C₆H₁₁*)", "molecules_in_the_cell": 4, "molecules_per_nm2": 3.1, "height_Å": 3.9, "bonds_to_the_face": {"C–O": {"for_each_molecule": 1.0, "mean_Å": 1.36}}, "share_of_the_face_hidden_from_above": 0.94, "widest_opening_from_above_Å": 1.1, "widest_opening_with_one_missing_Å": 3.7, "face's_protons_left_in_the_cell": {"O–H": 2}, "energy_of_adding_the_first_eV": {"r²SCAN+rVV10": -2.0, "rev-vdW-DF2": -1.87, "optB88-vdW": -2.09, "HSE06-D3(BJ)": -2.18, "ωB97M-V": -1.94, "spread": "0.31 eV (16%)"}, "loss_by_heat": {"equation": "C₆H₁₁O* + H* → C₆H₁₂O", "doubts": ["The C₆H₁₂O that leaves is the enol. The ketone wasn't searched, and may leave sooner."], "note": "In r²SCAN+rVV10 its top is crossed far faster than this, and the rate is set by the escape of what leaves.", "reaction_energy_with_the_by_product_adsorbed_eV": {"r²SCAN+rVV10": 0.23, "rev-vdW-DF2": 0.23, "optB88-vdW": 0.21, "HSE06-D3(BJ)": 0.27, "ωB97M-V": 0.18, "spread": "0.09 eV (39%)"}, "reaction_energy_with_the_by_product_in_the_gas_eV": {"r²SCAN+rVV10": 1.55, "rev-vdW-DF2": 1.39, "optB88-vdW": 1.67, "HSE06-D3(BJ)": 1.62, "ωB97M-V": 1.64, "spread": "0.28 eV (18%)"}, "vibrations": "calculated", "log10_rate_per_molecule_per_second": {"r²SCAN+rVV10": [1.0, 4.3, 6.5], "rev-vdW-DF2": [2.9, 5.9, 7.8], "optB88-vdW": [-0.5, 3.1, 5.5], "HSE06-D3(BJ)": [0.1, 3.6, 6.0], "ωB97M-V": [-0.1, 3.4, 5.8], "spread": [3.4, 2.8, 2.3]}, "notes_on_the_results": {"doubts": ["The step C₆H₁₁O* + H* → C₆H₁₂O uses up a cell's 2 remaining acidic H, so by itself it can take at most 2 of its 4 molecules, and only thins the layer."]}}, "loss_by_H₂": {"equation": "C₆H₁₁O* + H₂ → C₆H₁₂O + H*", "doubts": ["The C₆H₁₂O that leaves is the enol. The ketone wasn't searched, and may leave sooner."], "reaction_energy_with_the_by_product_in_the_gas_eV": {"r²SCAN+rVV10": 2.12, "rev-vdW-DF2": 2.1, "optB88-vdW": 2.4, "HSE06-D3(BJ)": 2.05, "ωB97M-V": 2.04, "spread": "0.36 eV (17%)"}, "vibrations": "calculated", "log10_rate_per_molecule_per_second": {"r²SCAN+rVV10": [-18.7, -14.5, -11.7], "rev-vdW-DF2": [-20.0, -15.6, -12.6], "optB88-vdW": [-20.4, -15.7, -12.7], "HSE06-D3(BJ)": [-19.4, -15.1, -12.2], "ωB97M-V": [-19.6, -15.2, -12.3], "spread": [1.7, 1.2, 1.0]}}, "notes_on_the_results": {"doubts": ["By r²SCAN+rVV10 this form wouldn't be taken up in 100 s at 100 Pa and then stay for a second, between 100 and 300 °C, so the layer may not form."]}}}, "precursor_on_a_full_layer": {"Ru(0001)": {"cell": "1.57 nm², with 175 atoms in the slab and its layer, 2×2 k-points and a cutoff of 510 eV", "not_searched": ["No attack on the inhibitor was searched, since none of the usual sorts suits it and this precursor.", "The clean face's reaction Ru(EtCp)₂ → Ru(EtCp)* + EtCp* wasn't searched here."], "whole_molecule": {"shortest_distances_Å": {"its H to an inhibitor's H": 2.15}, "height_of_its_Ru_above_the_undisturbed_layer's_highest_heavy_atom_Å": 2.7, "bader_charge_of_the_bound_molecule_e": 0.01, "binding_energy_eV": {"r²SCAN+rVV10": -0.77, "rev-vdW-DF2": -0.66, "optB88-vdW": -0.92, "spread": "0.26 eV (34%)"}, "vibrations": "estimated", "desorption": {"log10_prefactor_per_second_at_250_C": 18.2, "log10_rate_constant_per_second": {"r²SCAN+rVV10": [10.4, 11.9, 12.9], "rev-vdW-DF2": [11.7, 12.9, "at once"], "optB88-vdW": [8.6, 10.4, 11.7], "spread": [3.1, 2.5, null]}}}, "fastest_reaction_by_r²SCAN+rVV10_at_250_C": {"equation": "Ru(EtCp)₂ → C₁₄H₁₇Ru* + H*, by C–H scission", "doubts": ["Some of these results are doubtful; see the notes after them."], "sort": "scission of one of its C–H bonds", "lengths_at_its_top_Å": {"C–H, parting": 1.52}, "reaction_energy_eV": {"r²SCAN+rVV10": 0.69, "rev-vdW-DF2": 1.02, "optB88-vdW": 0.8, "spread": "0.33 eV (48%)"}, "vibrations": "estimated", "log10_prefactor_per_second_at_250_C": 12.6, "notes_on_the_results": {"doubts": ["By r²SCAN+rVV10 at 250 °C its H could return within a second, so its rate holds only if that H is carried off.", "Its saddle wasn't followed down to the reactants and the products."]}}}, "Ta₂O₅": {"note": "These take the layer as given, though r²SCAN+rVV10 doesn't show it to stay at 150 or 250 or 350 °C.", "not_searched": ["The clean face's reaction Ru(EtCp)₂ → Ru(EtCp)* + EtCp* wasn't searched here."], "whole_molecule": {"shortest_distances_Å": {"its H to an inhibitor's H": 2.29}, "height_of_its_Ru_above_the_undisturbed_layer's_highest_heavy_atom_Å": 1.8, "bader_charge_of_the_bound_molecule_e": 0.01, "binding_energy_eV": {"r²SCAN+rVV10": -0.84, "rev-vdW-DF2": -0.72, "optB88-vdW": -1.08, "HSE06-D3(BJ)": -0.8, "spread": "0.36 eV (43%)"}, "vibrations": "estimated", "desorption": {"log10_prefactor_per_second_at_250_C": 18.2, "log10_rate_constant_per_second": {"r²SCAN+rVV10": [9.6, 11.2, 12.4], "rev-vdW-DF2": [10.9, 12.4, "at once"], "optB88-vdW": [6.7, 8.9, 10.4], "HSE06-D3(BJ)": [10.0, 11.6, 12.7], "spread": [4.2, 3.5, null]}}}, "fastest_reaction_by_r²SCAN+rVV10_at_250_C": {"equation": "O–H* + Ru(EtCp)₂ → O–Ru(EtCp)* + EtCpH", "doubts": ["Some of these results are doubtful; see the notes after them."], "sort": "exchange of its EtCp with the face's O–H", "lengths_at_its_top_Å": {"O–H, parting": 1.19, "H–C, forming": 1.39, "Ru–O, forming": 2.2}, "desorption_barrier_of_the_by_product_eV": {"r²SCAN+rVV10": 1.4, "rev-vdW-DF2": 1.14, "optB88-vdW": 1.29, "HSE06-D3(BJ)": 1.11, "spread": "0.29 eV (21%)"}, "vibrations": "estimated", "log10_prefactor_per_second_at_250_C": 11.4, "notes_on_the_results": {"doubts": ["Other bonds changed too, or an inhibitor was pushed up, and the energies include that."]}}}}, "precursor_on_a_layer_with_one_molecule_missing": {"Ru(0001)": {"cell": "1.57 nm², with 160 atoms in the slab and its layer, 2×2 k-points and a cutoff of 510 eV", "not_searched": ["No attack on the inhibitor was searched, since none of the usual sorts suits it and this precursor.", "The clean face's reaction Ru(EtCp)₂ → Ru(EtCp)* + EtCp* wasn't searched here."], "whole_molecule": {"shortest_distances_Å": {"its H to an inhibitor's H": 2.1}, "height_of_its_Ru_above_the_undisturbed_layer's_highest_heavy_atom_Å": 3.0, "bader_charge_of_the_bound_molecule_e": 0.01, "binding_energy_eV": {"r²SCAN+rVV10": -0.76, "rev-vdW-DF2": -0.66, "optB88-vdW": -0.93, "spread": "0.27 eV (36%)"}, "vibrations": "estimated", "desorption": {"log10_prefactor_per_second_at_250_C": 18.2, "log10_rate_constant_per_second": {"r²SCAN+rVV10": [10.5, 12.0, 13.0], "rev-vdW-DF2": [11.7, 13.0, "at once"], "optB88-vdW": [8.5, 10.3, 11.6], "spread": [3.2, 2.7, null]}}}, "fastest_reaction_by_r²SCAN+rVV10_at_250_C": {"equation": "Ru(EtCp)₂ → C₁₄H₁₇Ru* + H*, by C–H scission", "doubts": ["Some of these results are doubtful; see the notes after them."], "sort": "scission of one of its C–H bonds", "lengths_at_its_top_Å": {"C–H, parting": 1.55}, "reaction_energy_eV": {"r²SCAN+rVV10": -0.44, "rev-vdW-DF2": -0.18, "optB88-vdW": -0.35, "spread": "0.26 eV (59%)"}, "vibrations": "estimated", "log10_prefactor_per_second_at_250_C": 12.7, "notes_on_the_results": {"doubts": ["By r²SCAN+rVV10 at 250 °C its H could return within a second, so its rate holds only if that H is carried off."]}}}}, "comparison": {"about": "These are calculated steps on ideal slabs, and no forecast of whether or where a film grows, even where the methods agree. A rule that we built on such steps called 22 of 50 published cases of selective deposition rightly (44%), where always saying “no selectivity” gets 25. What follows comes from the same states as the rates above. The precursor's uptake is how often an empty site gains it for at least a second. Where the bound molecule stays that long, every collision is assumed to count, less any that a calculated saddle before that state turns back. Otherwise it's the collisions times the chance of its likeliest reaction that leaves its central atom there. It has a range where a product can fall back or carry that atom off, or where the whole molecule, if it ignored its neighbours, would fill most sites but leaves within a second, as the further step that uses that state up takes a second or no time. Where r²SCAN+rVV10 has a by-product leave within that second, its calculated exit is the further step, and gives no range. By our own criterion the inhibitor stays where a lone molecule takes the layer's form within 100 s at 100 Pa, and then can't return to the gas within a second. A form that loses an H to a metal, or an acidic one to a bare metallic nitride's N or a metal's adsorbed O (whose hop to the metal is assumed), stays instead unless it's over 0.2 eV uphill in free energy, with that H adsorbed or gone as H₂ at 0.1 Pa, and always where we lack the H's energy. The layer is then taken to be complete, unless heat removes one of its molecules, or takes one over the top of a scission on a metal (other than a β hydrogen's), within a second, which may only thin it, and the precursor then has no rate. Nor has it where a form that wouldn't last crosses such a top, or loses one of two fragments other than H, sooner than it returns to the gas. Otherwise, where no form stays the surface is taken to be clean, though a few molecules may still break there, and where only another form does, whose layer wasn't calculated, the precursor has no rate. A layer is full by our own cut-off on what a further molecule gains, and a missing molecule's site is as it was before the inhibitor came. Further bonds, cross-links and reactions of a molecule's leftover ligands are left out, and only a few sorts of loss were searched. A form that has given off a by-product is assumed not to return, though on a hydroxylated oxide it might, by taking a neighbouring OH's proton.", "the_inhibitor's_fate": {"Ru(0001)": {"note": "These leave out its decomposition, which has no calculated rate.", "r²SCAN+rVV10": ["stays unless it decomposes", "stays unless it decomposes", "stays unless it decomposes"], "rev-vdW-DF2": ["stays unless it decomposes", "stays unless it decomposes", "stays unless it decomposes"], "optB88-vdW": ["stays unless it decomposes", "stays unless it decomposes", "stays unless it decomposes"]}, "Ta₂O₅": {"r²SCAN+rVV10": ["reacts too slowly to stay", "reacts too slowly to stay", "reacts too slowly to stay"], "rev-vdW-DF2": ["reacts too slowly to stay", "reacts too slowly to stay", "reacts too slowly to stay"], "optB88-vdW": ["reacts too slowly to stay", "is thinned by heat", "is thinned by heat"], "HSE06-D3(BJ)": ["reacts too slowly to stay", "reacts too slowly to stay", "reacts too slowly to stay"], "ωB97M-V": ["reacts too slowly to stay", "reacts too slowly to stay", "reacts too slowly to stay"]}}, "log10_of_the_precursor's_uptake_on_Ru(0001)_over_that_on_Ta₂O₅": {"without the inhibitor": {"r²SCAN+rVV10": ["0.0 to 10.2", 8.6, 8.0], "rev-vdW-DF2": [11.0, 9.8, 9.2], "optB88-vdW": ["0.0 to 6.9", "0.0 to 5.8", 5.7], "spread": [11.0, 9.8, 3.5]}}, "at_250_C": {"the inhibitor": "By r²SCAN+rVV10, on Ru(0001) the inhibitor stays unless it decomposes, and on Ta₂O₅ it reacts too slowly to stay. On Ru(0001) one more molecule would still lower the free energy, by about 0.1 eV, so a real layer may be denser, and may block better. On Ru(0001) no rate is given for the layer's loss by heat. On Ta₂O₅ the inhibitor would react in about 10^3.2 s, so a longer dose or a slightly lower barrier would leave some of it. On Ta₂O₅ the inhibitor's own barrier is rough, as its top is no saddle. By optB88-vdW, on Ta₂O₅ it is thinned by heat. The film's own surface is like Ru(0001), so in this model further doses of the inhibitor would fare on the film as they do there.", "without the inhibitor": "By r²SCAN+rVV10, on Ru(0001) the precursor binds by 3.2 eV and stays, and is assumed to be taken up at every collision, which is an upper limit, as any barrier on its way in is left out. On Ru(0001) its bound state already has a bond far longer than in the gas, and so is partly reacted. On Ta₂O₅ the precursor is taken up by reacting (O–H* + Ru(EtCp)₂ → O–Ru(EtCp)* + EtCpH), at about 10^-4 s⁻¹. Its calculated uptake is at least tenfold faster on Ru(0001) by r²SCAN+rVV10 and rev-vdW-DF2, but left undecided between the two by optB88-vdW."}}, "run_times": {"about": "Measured hours of all the calculations that this pair draws on, most of which other records share. A card is a GPU.", "programs": ["dft", "dft", "PET-MAD-S 1.6.0", "dft-python", "simple-dftd3 1.7"], "r²SCAN+rVV10": {"core_hours": 2214.36, "card_hours": 1.86}, "rev-vdW-DF2": {"core_hours": 169.71}, "optB88-vdW": {"core_hours": 173.59}, "HSE06-D3(BJ)": {"core_hours": 96.29, "card_hours": 0.15}, "ωB97M-V": {"core_hours": 168.28, "card_hours": 0.36}, "searches, and other runs": {"core_hours": 741.73, "card_hours": 0.28}}}